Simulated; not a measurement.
{"formula": "Ba2AuTe3", "space_group": "Cmcm", "property": "orbital make-up of the electronic states", "method": {"name": "r²SCAN+rVV10, with Löwdin's projections of the states", "program": "our DFT code", "known_error": "In our tests on 61 crystals, our DFT code and VASP agreed within 0.05 eV on a centre and 1 point on a share nine times in ten, but another choice of orbitals often changes a share by 10 to 60% of itself, and typically moves a centre by 0.1 eV, or by 0.3 for an early metal's d and 0.7 for a metal's p."}, "notes": ["Our DFT code projects the states on free atoms' orbitals, made orthogonal by Löwdin's method, and our own script averages over energy, so counts and shares are approximate.", "A shell's centre is the mean energy of the middle 80% of its filled states, over all its element's atoms, and its marks are the means around their 10% and 90% points. Its count includes its share of the bonds, so a formally empty shell has one too.", "Energies are from the Fermi level, and states are counted down to −12 eV, or −17 for Ba 5p, Te 5s and Te 5p. A shell may have gaps between its marks, so its centre is a mean and needn't be a level. Weight in a distant band can pull a mark far out, and the centre too.", "Densities of states are of both spins, and are converged to about 5%, except beside narrow peaks and in dips. Those at the Fermi level are averaged over about 0.1 eV, so beside a steep edge they take in its tail.", "The rest of the states lies in shells that aren't named, such as most elements' outer s, or in no orbital, as between the atoms. Most metals' empty p shells aren't projected on, so their neighbours' counts and shares take in part of that weight.", "The empty d shell of Ba is projected on for the shares, and not for the counts.", "The d shell of Ba is wide enough to take in part of the neighbours' states, so its weight at the Fermi level can be too high.", "These states are calculated without spin–orbit coupling, which would split Au 5d, Ba 5p and Te 5p."], "values": {"filled_shells": {"Ba 5p": {"electrons_per_atom": 6.0, "centre_eV": -13.09, "lower_mark_eV": -13.3, "upper_mark_eV": -12.4}, "Au 5d": {"electrons_per_atom": 9.7, "centre_eV": -4.04, "lower_mark_eV": -4.8, "upper_mark_eV": -2.1}, "Te 5s": {"electrons_per_atom": 1.9, "centre_eV": -10.39, "lower_mark_eV": -11.7, "upper_mark_eV": -8.5}, "Te 5p": {"electrons_per_atom": 5.0, "centre_eV": -1.81, "lower_mark_eV": -4.4, "upper_mark_eV": -0.4}}, "states_at_the_fermi_level_per_eV_per_atom": 0.43, "mean_states_per_eV_per_atom_in_ranges_from_the_fermi_level": {"−1.5 to 0 eV": 0.89, "−0.3 to 0 eV": 0.63, "0 to 0.3 eV": 0.48, "0 to 1.5 eV": 0.11}, "shares_at_the_fermi_level_percent": {"Te 5p": 76, "Au 5d": 11, "Ba 5d": 8, "Te 5s": 1, "the rest": 4}, "states_at_the_fermi_level_per_eV_per_atom_of_its_element": {"Ba 5d": 0.11, "Au 5d": 0.3, "Te 5s": 0.006, "Te 5p": 0.66}}, "structure": {"cell": {"a": 4.77, "b": 13.627, "c": 13.342}, "sites": [["Ba", "4a", 0, 0, 0], ["Ba", "4c", 0, 0.252, 0.25], ["Au", "4c", 0, 0.5423, 0.25], ["Te", "4c", 0, 0.944, 0.25], ["Te", "8f", 0, 0.3335, 0.5809]], "relaxed_in": "r²SCAN+rVV10", "starting_structure": "a calculated one from the Alexandria database"}, "ground_state": {"method": "r²SCAN+rVV10", "program": "our DFT code", "energy_above_hull_meV_per_atom": 111, "magnetic_order": "none"}, "notes_on_the_results": {"notes": ["Within 1.5 eV of the Fermi level the density of states, per eV and atom and averaged over about 0.1 eV, is highest (1.32) at −1.20 eV. It stays above half of that from −2.23 to −0.83 eV, which reaches beyond those 1.5 eV. Unaveraged, it is under 0.002, as in a gap or a very light band, from about +0.48 to +1.58 eV."]}, "run_times": {"this_property": ["Our DFT code, r²SCAN+rVV10 single point with density of states, 2 runs (12 atoms, 192 k-points, 1,125-point k-mesh for the density of states): 85 s to 2.7 min each on 16 vCPUs (Intel Xeon).", "Of these, the runs added for the analysis of the shells (methods run: r²SCAN+rVV10) used 43 vCPU-minutes.", "Of these, the runs added for the analysis of the Fermi level (methods run: r²SCAN+rVV10) used 23 vCPU-minutes.", "A calculation may also rest on runs that weren't added for it."]}}